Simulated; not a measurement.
{"formula": "Cu2MgO4", "space_group": "Fd-3m", "property": "electric field gradients and quadrupole couplings", "method": {"name": "r²SCAN", "program": "dft", "known_error": "In our tests on 74 crystals, none a known magnet or with a U, 83 quadrupole couplings lay typically 10% from the measured ones, but small ones can be far off, and in four salts with nearly degenerate d orbitals Fe's Mössbauer splittings were mostly 1.6 to 3 times too large."}, "notes": ["The gradients are for atoms at rest. Vzz is the tensor's principal value of largest size. A coupling is the size of eQVzz/h, for the isotope's tabulated quadrupole moment Q (Stone, IAEA, INDC(NDS)-0833, 2021).", "The gradients are those of the magnetic state, whose order, uneven filling of the orbitals or slight distortion can give a site a gradient or an asymmetry that the structure's symmetry forbids. Where it makes a site's atoms differ, the largest is given. An NQR line leaves out the hyperfine field of that order, which would split it.", "The remaining notes are on the crystal's structure and ground state.", "r²SCAN can choose the wrong magnetic order, or give one to a crystal that really has none."], "caution": "The crystal's structure or ground state is in some doubt; see the notes after the results.", "values": {"sites": {"Cu": {"Vzz_1e21_V_per_m2": -0.97, "asymmetry": 0.0, "Vzz_axis": "along ⟨111⟩", "isotope": "63Cu", "quadrupole_coupling_size_MHz": 5.18, "highest_NQR_line_MHz": 2.59}, "Mg": {"Vzz_1e21_V_per_m2": 0.0}, "O": {"Vzz_1e21_V_per_m2": -1.66, "asymmetry": 0.0, "isotope": "17O", "quadrupole_coupling_size_MHz": 1.03, "highest_NQR_line_MHz": 0.309}}}, "structure": {"origin_choice": 2, "cell": {"a": 8.295}, "sites": [["Cu", "16c", 0, 0, 0], ["Mg", "8b", 0.375, 0.375, 0.375], ["O", "32e", 0.2386, 0.2386, 0.2386]], "relaxed_in": "r²SCAN", "starting_structure": "a calculated one from the Materials Project"}, "ground_state": {"method": "r²SCAN", "program": "dft", "energy_above_hull_meV_per_atom": 24, "magnetic_order": "ferromagnetic"}, "notes_on_the_results": {"notes": ["Among the atoms of Cu, Vzz lies along 4 different directions.", "By Löwdin's projections, Cu's d orbitals hold 9.00 electrons, and dxy + dx²−y² − (dxz + dyz)/2 − dz² is +0.03, with z along the axis of Vzz. These counts move charge from anions to cations, so they compare only between sites with like neighbours, and to about 0.03 electron. A positive imbalance makes Vzz more positive, but uneven p orbitals, which aren't counted, often outweigh it.", "The remaining notes are on the crystal's structure and ground state.", "The crystal's relaxation began in space group C2/m with 14 atoms in the primitive cell, and ended within 0.03 Å of the higher symmetry of space group Fd-3m.", "Another structure of this formula, one from the Materials Project in space group I4_1/a, lies 12 meV per atom below the crystal.", "Without a U, the gap in r²SCAN of a compound with moments on an open d shell can be several times too narrow."]}, "run_times": {"this_property": ["r²SCAN single point with electric field gradients (14 atoms, 8×8×8 k-mesh, spin-polarised): 12 s on 16 vCPUs (AMD EPYC).", "r²SCAN single point (14 atoms, 8×8×8 k-mesh, spin-polarised): 25 s on 16 vCPUs (Intel Xeon).", "Together these used 9.9 vCPU-minutes."]}}